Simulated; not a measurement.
{"fragment": "SiCl4", "formula": "SiCl4", "covered_by": "iPr-dad*, 1 in the cell, or 0.6 a nm²", "abbreviations": {"iPr-dad": "1,4-diisopropyl-1,4-diazabutadiene, C8H16N2"}, "face": "CoSi(100)", "about": "Part of a network of reactions for the thermal atomic layer deposition of CoSi on itself. The slab was cut from the crystal at rev-vdW-DF2's lattice (a = 4.419 Å), and is 7.5 Å thick, with its lowest 50% of atoms held and Co and Si outermost. In rev-vdW-DF2 it had the lowest surface energy, by only 1 to 3%, of 29 endings of 6 low-index faces that aren't polar, each in its smallest cell, at chemical potentials midway between those of the film's equilibria with its two neighbouring solids. In rev-vdW-DF2's tests of this slab with Cl, CO and an adatom, a finer k-mesh than the energies' moved an energy of adsorption by up to 0.008 eV (0.5%), a wider cell (where the site was the same) by 0.005 eV (0.3%), and more held layers by 0.01 eV (0.7%), where the percentages are of those energies' mean size. The clean slab has no moment in rev-vdW-DF2, but r²SCAN+rVV10 has a magnetic state that is 20 meV an atom lower, which isn't used.", "method": "Plane-wave PAW DFT in our DFT code. rev-vdW-DF2 made the structures and vibrations, from starts that learned potentials proposed, and r²SCAN+rVV10, optB88-vdW and RPBE are single points on those structures. optB88-vdW is close kin to rev-vdW-DF2, so their agreement shows little. RPBE has no dispersion, so it binds large fragments too weakly, to the slab and to each other. A star marks what is adsorbed. Energies are electronic, with no zero-point energy unless they say so. PET-MAD ran with D3 dispersion. The slab is Co64Si64, with its lowest 64 atoms held, in a cell of 1.56 nm² by 27.5 Å, with a dipole correction. Its k-mesh is 2×2 shifted for structures and 2×2 shifted for energies, which are extrapolated from a Gaussian smearing of 0.2 eV. Each energy had a search for lower electronic states. rev-vdW-DF2's also tested for a magnet, and the other methods have spin only where it found one. In a bond or a structure the slab's atoms are marked (s) and the layer's (l), and z is from the slab's highest atom under the layer alone. Atoms count as bonded within 1.22 times the sum of their covalent radii plus 0.1 Å, and hollows of different stacking aren't told apart. Wavenumbers are with the slab held still, so by the reduced mass the stretch of a bond to one of its atoms is too low, by up to about half where that atom is much the lighter. The layer is held still too, so the stretch of a heavy atom's bond to one of its light atoms can be several times too low. The layer's copies are spectators, and whatever the equation names is added to them. Every structure has that same count, which stay whole on the slab but are arranged anew, and its energy is taken against the layer alone, as its own search arranged it, which needn't be the lowest way. What is added can squeeze the spectators into the rest of a small cell, which can cost more than on a wide face at this coverage. Only a metal atom that is added, bare or in a complex, may bond to spectators, and not if one of its ligands is their like. Any other bond to one counts as another species, and so as another step. Whether such a layer would form, or last at a process's temperature, isn't tested here.", "the_layer_alone_in_rev-vdW-DF2": {"copies_by_their_bonds": {"C to 1 Co; C to 1 Co and 1 Si; N to 1 Co and 1 Si; N to 1 Si": 1}}, "known_errors": ["Against 9 binding energies of H, O and small molecules on Ru, Rh and Ir, derived from measurements, the mean absolute error was 0.33 eV (29% of the mean size) in rev-vdW-DF2, 0.49 (43%) in r²SCAN+rVV10, 0.33 (29%) in optB88-vdW and 0.29 (25%) in RPBE. In rev-vdW-DF2, all of them were too strong. RPBE's error is mostly that of NH₃ and two alkanes, which it binds too weakly or not at all. In rev-vdW-DF2, 7 differences between them of over 0.2 eV (0.61 on average) were 25% off, and 100% had the right sign. So rev-vdW-DF2 missed our pass mark (0.2 eV and 25%, with differences under 50% off and 85% right in sign). Trends between faces are barely tested. No measured case had a halogen, a precursor or a large ligand, or was on Mo or a compound.", "That check is of clean faces. Among spectators only two values were checked, water's binding among O on Ru and CO's barrier to burning among O on Rh (with 0.44 of a layer, against the measured 0.5), and the mean absolute error was 0.18 eV (20% of the mean size) in rev-vdW-DF2, 0.33 (37%) in r²SCAN+rVV10, 0.18 (21%) in optB88-vdW and 0.27 (30%) in RPBE. These are too few for a pass.", "A lower arrangement may exist. A fragment that is no step's reactant has seldom had such a start.", "Of 161 random states and tops on covered faces, a search twice as long from another seed found one lower by over 0.1 eV for 29 (18%), by 1.12 eV at most, and only a higher one for 25. It found one for 1 of the 2 that had none.", "In 14 random cases with no spin in the narrower cells, VASP's r²SCAN+rVV10 gave the saddles' heights over their two ends within 0.008 eV of this program's on average (1.0% of their mean size), and 0.04 eV at worst."], "search": "The learned potential PET-MAD relaxed 56 starts, and then 32 changes to the lowest. The starts brought the free molecule down onto the layer or into a hole in it, or took its poses from the clean face, so a lower form may lie behind a barrier. Another learned potential relaxed the lowest again. DFT relaxed 5 of the proposed structures.", "reaction": "SiCl4(g) → SiCl4*", "its_energy_eV": {"covered": {"rev-vdW-DF2": -0.69, "r²SCAN+rVV10": -0.79, "optB88-vdW": -0.82, "RPBE": 0.46, "range": "1.28 eV, 186% of their mean size (0.13 eV without RPBE)", "signs": "differ, but only by RPBE's"}, "clean": {"rev-vdW-DF2": -0.63, "r²SCAN+rVV10": -0.74, "optB88-vdW": -0.71, "RPBE": 0.26}}, "rise_from_the_clean_face_eV": {"rev-vdW-DF2": -0.06, "r²SCAN+rVV10": -0.05, "optB88-vdW": -0.1, "RPBE": 0.2, "range": "0.30 eV, 293% of their mean size (0.05 eV without RPBE)", "signs": "differ, but only by RPBE's"}, "in_rev-vdW-DF2": {"bonded": "Cl to 1 Co", "bonded_on_the_clean_face": "Cl to 1 Co", "bonds_to_the_slab_Å": {"Cl5–Co(s)": [2.4]}, "own_bonds_Å": {"Cl1–Si2": 2.03, "Si2–Cl3": 2.04, "Si2–Cl4": 2.04, "Si2–Cl5": 2.07}, "bader_charge_e": -0.06, "bader_charges_e": {"Cl1": -0.72, "Si2": 2.83, "Cl3": -0.73, "Cl4": -0.72, "Cl5": -0.72}, "work_function_eV": {"the_layer_alone": 3.91, "with_it": 3.81}, "wavenumbers_cm-1": "14 26 27 54 61 82 139 159 198 206 207 376 536 580 592", "moment_of_the_cell_μB": {"the_layer_alone": 0.19, "with_it": 0}, "to_the_nearest_spectators_Å": ["Cl3–H(l) 2.95"], "structure_Å": "Cl1 0.00 0.00 3.05; Si2 1.96 0.03 3.56; Cl3 2.77 -1.82 3.32; Cl4 2.20 0.66 5.49; Cl5 2.98 1.38 2.35; Co(s) 2.64 1.05 0.00; H(l) 3.34 -4.59 2.49"}, "notes": ["Some of the clean face's values are from a cell of another width."], "notes_on_the_results": {"doubts": ["The layer alone has a moment, but r²SCAN+rVV10 would make the whole slab a magnet. So that method ran without spin, and its energy includes rev-vdW-DF2's change with spin, of -0.00 eV."]}, "run_times": ["a search for a fragment's layers with the learned potential PET-MAD (284 atoms): 8,229 s on 16 vCPUs (AMD EPYC).", "anneals by molecular dynamics, and relaxations with a learned potential, and not DFT (154 atoms): 117 s on one shared H100.", "relaxations with a learned potential, and not DFT, 2 runs (154 to 159 atoms): 1 to 3 s each on one shared H100.", "rev-vdW-DF2 relaxation of a slab in our DFT code, 10 runs (154 to 159 atoms): 309 to 990 s each on 16 vCPUs (AMD EPYC, Intel Xeon).", "rev-vdW-DF2 single point on a slab in our DFT code, with a search for lower electronic states, 4 runs (154 to 159 atoms): 72 to 2,216 s each on 16 vCPUs (AMD EPYC, Intel Xeon).", "a search for a fragment's poses with the learned potential PET-MAD (133 atoms): 698 s on 16 vCPUs (AMD EPYC).", "a search for a fragment's poses among spectators with the learned potential PET-MAD (159 atoms): 464 s on 16 vCPUs (Intel Xeon).", "r²SCAN+rVV10 single point on a slab in our DFT code, with a search for lower electronic states, 2 runs (154 to 159 atoms): 284 to 298 s each on 16 vCPUs (AMD EPYC).", "optB88-vdW single point on a slab in our DFT code, with a search for lower electronic states, 2 runs (154 to 159 atoms): 78 to 1,302 s each on 16 vCPUs (AMD EPYC, Intel Xeon).", "RPBE single point on a slab in our DFT code, with a search for lower electronic states, 2 runs (154 to 159 atoms): 102 to 1,125 s each on 16 vCPUs (AMD EPYC).", "rev-vdW-DF2 force constants of an adsorbate by finite differences in our DFT code (159 atoms): 2,911 s on 16 vCPUs (AMD EPYC)."]}